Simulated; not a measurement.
{"material": "amorphous SiO₂/largely crystalline HfO₂ with an oxide layer of 50% Al and 50% Tm", "family": "dipole layers between amorphous silica and largely crystalline hafnia", "design": {"dopant": "Tm", "codopant": "Al", "share": 50}, "added_cations_1e14_per_cm2": {"Al": 3.63, "Tm": 3.63}, "method": "Learned potentials made this structure. NEP89 quenched the two films, and PET-MAD relaxed them, and then, with every mass set to 25 u, melted the middle of the stack at 5000 K, held it at 3200 K for 4.5 ps, cooled it to 1400 K in 9 ps and then to 100 K, and relaxed it. r²SCAN in our DFT code at 500 eV (PAW, Γ point, dipole correction) then relaxed it for up to 12 steps, towards 0.12 eV/Å. Atoms tagged 0 stayed where the potentials put them, and those tagged 2 moved as one body. The undoped stacks' and crystalline oxides' values were calculated beforehand in our DFT code, with the same PAW files. A threshold shift is the vacuum step of a blank, which is the same stack with a layer of HfO₂, less this stack's. The learned potential is poor for open 4f shells, so it melted Lu in place of Tm, and only the DFT relaxation tells the two apart. There Tm is trivalent, with its 4f electrons held in the core, so their levels are left out of the gap.", "check_against_measurements": "This method missed its check: for six elements, differences between mean shifts were 0.32 V off, where 0.25 was allowed and predicting no change gives 0.44. That supports a large change's direction, and not its size. The other quantities are unchecked. Measured with Al alone, in other stacks: +40 mV for each 10¹⁴/cm² (Suarez-Segovia et al., IEEE Electron Device Letters), and +0.12 V for 0.56 nm of its oxide (Zheng et al., IEEE Transactions on Electron Devices, 2022). No measured shift was compared for Tm.", "limits": "There is no silicon channel, gate metal or fixed charge, and the layer was put at the interface by hand. The potentials have no explicit long-range electrostatics. PET-MAD's energies favour large dipoles more than r²SCAN's do, so it probably exaggerates differences between layers. The slab's free faces can set its gap. The melt's height is fixed by an assumed volume for each oxide, which the added thickness mostly repeats.", "note": "This is one small glass. Its step scatters from glass to glass by 0.6 to 1.2 V, depending on the layer, so only the mean of many is a prediction. A state's shares are as our DFT code divides it among the atoms, and another division would give other shares.", "caution": "Some of these results are doubtful; see the notes after them.", "zero_of_the_shifts": "The blank only adds HfO₂ to HfO₂, which should shift nothing, yet its vacuum step lies 0.26 ± 0.05 V from that of the stack with no layer, for an unknown cause. So the zero of these shifts is unsure by about that much, and those from the blank were mostly more negative than the measured ones. This layer's mean shift is negative from the blank and positive from the stack with no layer, so the calculation doesn't show which way it moves a threshold.", "threshold_shift_of_all_cells_V": {"mean": -0.088, "standard_error": 0.086, "cells": 127, "mean_from_the_stack_with_no_layer": 0.173}, "r2SCAN": {"vacuum_step_hafnia_less_silica_eV": -0.512, "slab_gap_eV": 3.939, "highest_filled_state_shares": {"O": 0.95, "Si": 0.0, "Hf": 0.05, "Tm": 0.0, "Al": 0.0}, "lowest_empty_state_shares": {"O": 0.57, "Si": 0.41, "Hf": 0.0, "Tm": 0.02, "Al": 0.0}, "threshold_shift_V": -1.012, "largest_force_left_eV_per_angstrom": 0.088, "dopants": {"Al": {"effective_coordination_number": 4.18, "oxygen_bond_angstrom": 1.795, "share_of_its_oxygens_on_Si": 0.27, "share_of_its_oxygens_on_Hf": 0.67}, "Tm": {"effective_coordination_number": 4.71, "oxygen_bond_angstrom": 2.192, "share_of_its_oxygens_on_Si": 0.62, "share_of_its_oxygens_on_Hf": 0.38}}, "Si_O_Si_bridges": 40, "oxygens_on_one_Si": 15, "O_O_bonds": 0}, "structure_from_the_learned_potentials": {"cell_angstrom": [10.5, 10.5, 29.0], "elements": "O Si Si O O O Si O O O O Si O Si Si O Si Si O O O Si Si O O O O O O O O O Si O O O Si Si O O O Si O O O O Si O Si O Si O O O O Si O O Si Si O O Si Si O O Si O Si O O O Hf O O Hf O O Hf O O O Hf Hf Hf O O Hf O O Hf O O Hf O O O Hf O O O O O O Hf Hf O O O O O O O O O O O Hf Hf O O O O O O Hf Hf O O Hf O O Hf Hf Hf O O O O Hf O Hf Hf Hf O O Tm O O O Al O Al Tm Tm O Al Tm O O O O Al O", "tags": "11011110011110101111101110110111100101000000001100000110011111001001000012212211222112212211122211111112211121121222122111212212221122222111122111111111111111111111", "positions_angstrom": [[1.685, 2.503, 9.508], [1.622, 8.006, 9.536], [0.545, 3.571, 8.921], [1.607, 2.776, 14.75], [0.077, 4.565, 10.086], [8.512, 3.036, 11.966], [6.097, 5.43, 14.026], [4.433, 6.752, 5.334], [5.133, 9.379, 5.83], [8.576, 9.45, 10.551], [4.838, 5.457, 9.56], [9.978, 6.008, 10.608], [8.424, 0.535, 12.58], [8.955, 9.348, 6.97], [5.489, 10.081, 12.448], [5.259, 4.156, 5.39], [1.555, 7.232, 15.157], [8.328, 9.448, 12.184], [2.147, 9.214, 10.4], [4.337, 1.859, 9.588], [8.791, 6.597, 9.713], [8.358, 6.497, 8.224], [2.878, 1.754, 10.262], [4.499, 5.489, 13.944], [1.746, 0.138, 14.324], [4.256, 7.725, 7.771], [0.504, 7.247, 10.532], [9.065, 5.532, 11.863], [6.817, 6.023, 8.148], [6.728, 4.775, 12.7], [6.783, 9.09, 12.519], [5.531, 0.745, 13.536], [5.644, 0.761, 9.498], [9.848, 2.943, 7.947], [9.446, 10.3, 8.184], [2.685, 1.098, 11.64], [4.066, 5.213, 5.768], [0.783, 1.502, 14.315], [5.896, 3.523, 7.8], [5.955, 1.586, 5.875], [10.474, 4.151, 5.657], [6.244, 3.152, 6.254], [1.408, 8.662, 8.008], [2.59, 8.597, 5.767], [10.284, 9.016, 6.045], [8.441, 7.936, 7.544], [7.838, 4.445, 11.609], [9.709, 1.301, 10.393], [6.064, 0.06, 6.488], [7.864, 3.404, 6.068], [1.165, 8.214, 6.474], [2.559, 4.74, 5.32], [1.379, 4.453, 7.824], [7.268, 1.044, 9.48], [0.199, 1.708, 12.812], [1.242, 4.994, 6.272], [0.971, 6.608, 6.303], [2.56, 6.679, 9.379], [9.345, 1.688, 11.951], [8.73, 0.266, 9.59], [6.49, 7.02, 14.238], [7.135, 4.302, 10.116], [9.262, 3.897, 6.732], [3.867, 6.323, 8.561], [5.362, 10.422, 10.837], [5.434, 0.229, 7.988], [4.122, 8.143, 6.173], [4.23, 9.081, 12.807], [6.134, 4.733, 8.862], [9.126, 5.378, 7.374], [7.634, 10.082, 6.331], [3.843, 5.244, 7.367], [3.608, 2.101, 17.968], [5.563, 7.73, 21.863], [5.561, 10.453, 21.67], [2.137, 9.988, 16.257], [9.062, 7.729, 21.862], [7.314, 5.243, 23.624], [0.266, 7.527, 18.267], [8.956, 8.532, 18.073], [9.065, 10.452, 21.67], [0.312, 2.802, 23.674], [9.062, 3.95, 23.251], [0.18, 2.307, 18.415], [8.25, 4.624, 16.674], [3.811, 5.244, 23.624], [9.06, 2.479, 21.862], [3.691, 7.428, 18.225], [3.811, 8.052, 23.676], [7.312, 2.802, 23.68], [9.008, 10.112, 19.572], [9.378, 0.702, 17.889], [0.264, 6.365, 20.031], [9.064, 9.199, 23.253], [0.313, 8.051, 23.676], [0.313, 10.494, 23.627], [0.257, 9.017, 19.776], [2.184, 4.955, 19.524], [3.876, 0.214, 16.353], [1.99, 7.736, 13.663], [7.227, 9.145, 19.793], [3.75, 9.049, 19.712], [0.329, 1.08, 20.029], [0.311, 5.244, 23.624], [2.063, 3.949, 23.251], [7.227, 7.533, 18.353], [6.559, 4.013, 17.939], [7.534, 2.05, 16.503], [7.312, 10.492, 23.627], [0.454, 3.768, 19.814], [6.544, 4.562, 15.358], [9.064, 5.203, 21.667], [4.71, 6.066, 17.166], [2.063, 10.452, 21.67], [5.563, 5.204, 21.668], [5.563, 2.478, 21.864], [7.586, 6.277, 19.86], [5.563, 3.95, 23.251], [7.312, 6.614, 22.151], [10.196, 1.026, 15.425], [7.439, 1.268, 19.858], [2.939, 8.016, 15.901], [2.063, 2.478, 21.862], [7.68, 6.642, 16.572], [3.812, 2.802, 23.677], [3.812, 1.363, 22.152], [9.249, 4.965, 19.667], [7.313, 8.051, 23.678], [2.061, 5.203, 21.668], [2.063, 9.199, 23.252], [8.829, 3.308, 18.433], [3.586, 3.662, 19.1], [0.311, 6.614, 22.15], [5.563, 9.2, 23.253], [0.311, 1.363, 22.151], [2.062, 7.73, 21.86], [3.812, 10.493, 23.628], [1.824, 0.874, 17.877], [9.57, 5.797, 17.887], [2.019, 10.137, 19.634], [1.617, 5.66, 15.295], [7.311, 1.364, 22.153], [3.812, 6.614, 22.15], [5.457, 10.17, 19.516], [3.681, 1.048, 19.886], [0.31, 7.971, 15.934], [4.284, 7.491, 14.261], [7.597, 9.983, 15.671], [9.242, 8.557, 13.132], [9.798, 4.08, 15.701], [8.691, 0.735, 16.24], [1.949, 8.825, 17.982], [7.125, 2.314, 18.326], [8.252, 8.098, 14.99], [5.715, 1.104, 15.605], [1.534, 3.423, 17.396], [5.306, 4.484, 16.763], [2.205, 9.562, 12.434], [3.619, 6.404, 19.956], [5.574, 1.222, 18.114], [1.924, 6.274, 18.014], [5.508, 8.564, 18.032], [1.07, 4.084, 15.765], [4.515, 2.949, 16.38]]}, "structure_after_r2SCAN": {"cell_angstrom": [10.5, 10.5, 29.0], "elements": "O Si Si O O O Si O O O O Si O Si Si O Si Si O O O Si Si O O O O O O O O O Si O O O Si Si O O O Si O O O O Si O Si O Si O O O O Si O O Si Si O O Si Si O O Si O Si O O O Hf O O Hf O O Hf O O O Hf Hf Hf O O Hf O O Hf O O Hf O O O Hf O O O O O O Hf Hf O O O O O O O O O O O Hf Hf O O O O O O Hf Hf O O Hf O O Hf Hf Hf O O O O Hf O Hf Hf Hf O O Tm O O O Al O Al Tm Tm O Al Tm O O O O Al O", "tags": "11011110011110101111101110110111100101000000001100000110011111001001000012212211222112212211122211111112211121121222122111212212221122222111122111111111111111111111", "positions_angstrom": [[1.701, 2.536, 9.505], [1.625, 8.014, 9.532], [0.545, 3.571, 8.921], [1.534, 2.925, 14.605], [0.078, 4.577, 10.078], [8.486, 3.075, 11.983], [6.026, 5.528, 13.939], [4.433, 6.752, 5.334], [5.133, 9.379, 5.83], [8.496, 9.502, 10.512], [4.84, 5.461, 9.557], [9.988, 6.02, 10.606], [8.393, 0.585, 12.531], [8.955, 9.348, 6.97], [5.416, 10.169, 12.399], [5.259, 4.156, 5.39], [1.45, 7.351, 15.067], [8.253, 9.503, 12.144], [2.151, 9.24, 10.366], [4.375, 1.95, 9.552], [8.801, 6.604, 9.708], [8.358, 6.497, 8.224], [2.931, 1.853, 10.251], [4.431, 5.572, 13.801], [1.672, 0.262, 14.288], [4.256, 7.725, 7.771], [0.509, 7.261, 10.524], [9.076, 5.551, 11.861], [6.817, 6.023, 8.148], [6.701, 4.862, 12.642], [6.708, 9.177, 12.503], [5.465, 0.859, 13.451], [5.653, 0.828, 9.465], [9.848, 2.943, 7.947], [9.446, 10.3, 8.184], [2.756, 1.165, 11.61], [4.066, 5.213, 5.768], [0.726, 1.626, 14.231], [5.896, 3.523, 7.8], [5.955, 1.586, 5.875], [10.474, 4.151, 5.657], [6.244, 3.152, 6.254], [1.408, 8.662, 8.008], [2.59, 8.597, 5.767], [10.284, 9.016, 6.045], [8.441, 7.936, 7.544], [7.834, 4.485, 11.595], [9.679, 1.349, 10.343], [6.064, 0.06, 6.488], [7.864, 3.404, 6.068], [1.165, 8.214, 6.474], [2.559, 4.74, 5.32], [1.379, 4.453, 7.824], [7.269, 1.127, 9.415], [0.21, 1.718, 12.69], [1.242, 4.994, 6.272], [0.971, 6.608, 6.303], [2.563, 6.687, 9.378], [9.317, 1.729, 11.898], [8.703, 0.307, 9.554], [6.413, 7.111, 14.161], [7.145, 4.306, 10.101], [9.262, 3.897, 6.732], [3.867, 6.323, 8.561], [5.357, 10.48, 10.784], [5.434, 0.229, 7.988], [4.122, 8.143, 6.173], [4.144, 9.197, 12.757], [6.134, 4.733, 8.862], [9.126, 5.378, 7.374], [7.634, 10.082, 6.331], [3.843, 5.244, 7.367], [3.512, 2.243, 17.877], [5.481, 7.864, 21.746], [5.479, 10.587, 21.552], [2.091, 10.096, 16.185], [8.98, 7.863, 21.744], [7.232, 5.377, 23.507], [0.176, 7.647, 18.162], [8.866, 8.658, 17.946], [8.983, 10.587, 21.553], [0.23, 2.936, 23.557], [8.98, 4.084, 23.134], [0.094, 2.438, 18.3], [8.161, 4.714, 16.586], [3.729, 5.378, 23.507], [8.978, 2.613, 21.744], [3.606, 7.551, 18.121], [3.729, 8.186, 23.559], [7.23, 2.936, 23.562], [8.926, 10.236, 19.456], [9.294, 0.829, 17.775], [0.187, 6.491, 19.919], [8.982, 9.333, 23.136], [0.231, 8.185, 23.559], [0.231, 10.628, 23.51], [0.168, 9.142, 19.662], [2.097, 5.098, 19.424], [3.828, 0.305, 16.236], [1.9, 7.855, 13.581], [7.147, 9.272, 19.685], [3.672, 9.184, 19.609], [0.25, 1.209, 19.907], [0.229, 5.378, 23.507], [1.981, 4.083, 23.134], [7.142, 7.658, 18.26], [6.463, 4.137, 17.856], [7.466, 2.211, 16.414], [7.23, 10.626, 23.51], [0.381, 3.894, 19.687], [6.453, 4.664, 15.274], [8.982, 5.337, 21.55], [4.622, 6.201, 17.029], [1.981, 10.586, 21.552], [5.481, 5.338, 21.551], [5.481, 2.613, 21.747], [7.514, 6.408, 19.75], [5.481, 4.084, 23.134], [7.23, 6.749, 22.034], [10.088, 1.203, 15.3], [7.35, 1.394, 19.744], [2.837, 8.105, 15.821], [1.981, 2.612, 21.744], [7.588, 6.745, 16.497], [3.73, 2.937, 23.56], [3.73, 1.497, 22.035], [9.176, 5.09, 19.56], [7.231, 8.185, 23.561], [1.979, 5.337, 21.551], [1.981, 9.333, 23.135], [8.738, 3.426, 18.348], [3.5, 3.814, 18.975], [0.229, 6.748, 22.033], [5.481, 9.334, 23.136], [0.229, 1.498, 22.034], [1.98, 7.864, 21.743], [3.73, 10.627, 23.51], [1.753, 0.989, 17.757], [9.5, 5.905, 17.778], [1.934, 10.26, 19.53], [1.491, 5.779, 15.181], [7.229, 1.498, 22.036], [3.73, 6.749, 22.033], [5.379, 10.295, 19.403], [3.599, 1.183, 19.764], [0.21, 8.098, 15.843], [4.194, 7.566, 14.183], [7.506, 10.14, 15.576], [9.171, 8.601, 13.075], [9.699, 4.166, 15.597], [8.606, 0.887, 16.135], [1.869, 8.937, 17.896], [7.033, 2.442, 18.238], [8.179, 8.22, 14.96], [5.633, 1.29, 15.513], [1.452, 3.514, 17.257], [5.218, 4.612, 16.68], [2.094, 9.682, 12.382], [3.543, 6.532, 19.837], [5.499, 1.35, 17.995], [1.839, 6.39, 17.903], [5.422, 8.685, 17.931], [0.968, 4.198, 15.653], [4.423, 3.085, 16.284]]}, "notes_on_the_results": {"known_limit": "Where our DFT code holds a lanthanide's 4f shell in the core, it uses pslibrary's PAW files with an added f projector. That projector was set by agreement with VASP, so a repeat in VASP isn't wholly independent. "}, "run_times": ["melt and quench of 2 cells with the learned potential PET-MAD, 64 runs (164 atoms): 3,037 to 5,929 s each on 4 vCPUs (AMD EPYC, Intel Xeon).", "r²SCAN relaxation in our DFT code, 127 runs (164 atoms): 94 to 840 s each on 16 vCPUs (AMD EPYC, Intel Xeon).", "HSE06 single point in our DFT code, 4 runs (164 atoms): 530 to 1,198 s each on 16 vCPUs (AMD EPYC, Intel Xeon)."]}